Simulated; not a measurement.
{"formula": "SrIn5Ga", "space_group": "P4/mmm", "property": "Bader charges", "method": {"name": "r²SCAN, with Bader's analysis of the density", "program": "our DFT code", "known_error": "In our tests on over 100 crystals, our DFT code's and VASP's mean charges of an element differed by 0.01 e in the median, and by about 0.3 e at most, in perchlorates, where our DFT code's match a calculation with all the electrons."}, "notes": ["Sites are numbered by element in the order of the structure's list, and are given only where an element's atoms differ by 0.05 e or more.", "A Bader charge is not an oxidation state: in a salt it's usually smaller, and in an alloy it also counts how the atoms share the space.", "Our own script averages the atoms' charges, and gives any maximum of the density on a bond between two like atoms of a non-metal or metalloid to those atoms.", "Electrons between the atoms, as in an electride, count as an atom's unless the density has a maximum there."], "values": {"mean_charges_e": {"Sr": 1.28, "In": -0.19, "Ga": -0.31}, "charges_of_unlike_sites_e": {"In1": -0.34, "In2": -0.16}, "mean_basin_volumes_Å3": {"Sr": 19.4, "In": 29.7, "Ga": 21.4}}, "structure": {"cell": {"a": 4.952, "c": 7.719}, "sites": [["Sr", "1a", 0, 0, 0], ["In", "1c", 0.5, 0.5, 0], ["In", "4i", 0, 0.5, 0.2972], ["Ga", "1b", 0, 0, 0.5]], "relaxed_in": "r²SCAN", "starting_structure": "a calculated one from the Alexandria database"}, "ground_state": {"method": "r²SCAN", "program": "our DFT code", "energy_above_hull_meV_per_atom": 90, "magnetic_order": "none"}, "run_times": {"this_property": ["Our DFT code, r²SCAN single point with Bader charges (7 atoms, 490 k-points): 28 s on 4 vCPUs (Intel Xeon)."]}}